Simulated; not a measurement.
{"pair": "Te–Lu", "atomic_numbers": [52, 71], "series": ["Short-range repulsion between Te and another atom", "Short-range repulsion between Lu and another atom"], "about": "The energy of two neutral atoms as they're pushed together, over that of the separate atoms in the same method. It sets how an ion scatters and slows in plasma etching, sputtering and implantation. Each value is that of the lowest electronic state found with the nuclei at rest. A real collision can be too fast to stay in that state, and can eject electrons, and in a solid the neighbours change the last few eV.", "method": "All-electron calculations in PySCF, spin-unrestricted, with scalar relativity (spin-free X2C), Gaussian nuclei, density fitting and no spin–orbit coupling. The basis is Dyall's uncontracted all-electron triple-zeta one, to which we added even-tempered diffuse functions, and d and f functions in its gaps. It has no counterpoise correction. Of the functionals, r²SCAN is the main one, and only ωB97M-V has a term for dispersion.", "search": "At each distance r²SCAN searched the spins and the numbers of filled σ, π, δ and φ orbitals, in the like double-zeta basis, with real orbitals and the symmetry C2v. It moved one electron at a time, tried the neighbouring distances' configurations and orbitals, and tried opposite spins on the two atoms. The other methods ranked up to twelve of its configurations within 2 eV of its lowest, in that basis. Its own lowest few and each of theirs were then run in the triple-zeta basis, where each method gives its lowest. They all start from r²SCAN's orbitals, so they can miss a state that it puts higher or lacks, as where Hartree–Fock would part the two spins further, or slide into another of the same symmetry. No solution's stability was tested, so one may be a saddle point, and too high. For each free atom, up to eight within 2 eV were run in every method. A d-block atom was also run from every high-spin filling of its s and d orbitals, and of their hybrids. Under about 100 eV, Hartree–Fock then made a like search of its own for the pair, and gives the lower of its two results. MP2 and CCSD(T) weren't run on that search's states.", "correlated_methods": "CCSD(T) is unrestricted MP2 in the triple-zeta basis, plus the difference between CCSD(T) and MP2 in the double-zeta one, without its highest empty orbitals. For the pair it's the lowest over the configurations that are lowest in r²SCAN, ωB97M-V or MP2. A run with an amplitude over 0.6 has broken down, and isn't counted, for the pair or for an atom. CCSD(T) also needs the same Hartree–Fock determinant in both bases. So under 100 eV it isn't given where a jump in the difference between their MP2 correlation energies suggests otherwise, as at about 0.2% of points. MP2 and CCSD(T) correlate the outer 41 of the 123 electrons, and are given only at distances where a gap still lies between those and the rest. In MP2 tests of four heavy pairs that freeze shallow shells, that raised the repulsion by up to 4% at 20 to 110 eV, and by up to 16% at a few eV.", "formulas": "ZBL, Kr–C and Molière aren't calculations of this pair. They're the general screened Coulomb formulas that simulators of sputtering and implantation use, with the last two on Firsov's screening length, as in SDTrimSP's manual (Mutzke et al., report IPP 2019-02).", "numerical_checks": "A sample of 89 pairs was searched again, about twice as widely. Atoms with open d shells are the hardest to search, and there is one such atom in 39 of those pairs, and two in 14. Of the sample's 1845 distances, the second search was over 0.05 eV lower at 5 (at worst by 0.08 eV, for Mg–La at 2.2 Å, or 4% of its energy of 2.11 eV), and the first at 4 (at worst by 0.12 eV, for Br–Zr at 2 Å, or 7.1% of its energy of -1.67 eV). At 24 test geometries of 12 pairs, a much finer grid, exact integrals on the same density, and dropping fewer nearly dependent functions each moved r²SCAN's repulsion by at most 0.004 eV, and at most 0.7%.", "lab_check": "This sort of pair hasn't been checked against measurements, which we have only for pairs of noble gases. Pairs of noble gases missed our check against 26 curves of 14 pairs, which were fitted to the scattering of fast beams between 1954 and 1974, and mostly come from one review (Leonas, Sov. Phys. Usp. 15, 266 (1973)). At the middles of those curves, from 0.4 to 78 eV, r²SCAN's closest approach is off by a mean 5.4% (the mark was 5%, the signed mean is +3.7% and the worst 13%), CCSD(T)'s by 5.4% and the ZBL formula's by 9.7%. In its changes between pairs, of a mean 0.61 Å, r²SCAN is off by 21% (the mark was a third), with the right sign in 219 of the 222 over 0.1 Å.", "free_atoms_in_r²SCAN": {"Te": {"spin": 2, "highest_filled_level_eV": -5.5}, "Lu": {"spin": 1, "highest_filled_level_eV": -2.62}}, "energies_eV": [{"distance_Å": 0.4, "r²SCAN": 8121.7, "LDA": 8102.2, "PBE0": 8116.6, "ωB97M-V": 8122.1, "Hartree–Fock": 8126.8, "ZBL": 8962.8, "Kr–C": 7856.5, "Molière": 9496.7}, {"distance_Å": 0.45, "r²SCAN": 5578.9, "LDA": 5564.1, "PBE0": 5575.4, "ωB97M-V": 5579.9, "Hartree–Fock": 5581.5, "ZBL": 6316.8, "Kr–C": 5469.8, "Molière": 6870.2}, {"distance_Å": 0.5, "r²SCAN": 3951.4, "LDA": 3939.4, "PBE0": 3949.2, "ωB97M-V": 3953.0, "Hartree–Fock": 3955.3, "ZBL": 4554.4, "Kr–C": 3894.6, "Molière": 5045.3}, {"distance_Å": 0.6, "r²SCAN": 2139.5, "LDA": 2130.8, "PBE0": 2138.7, "ωB97M-V": 2141.8, "Hartree–Fock": 2145.5, "MP2": 2138.7, "CCSD(T)": 2141.1, "ZBL": 2495.7, "Kr–C": 2082.2, "Molière": 2809.5}, {"distance_Å": 0.7, "r²SCAN": 1221.4, "LDA": 1214.6, "PBE0": 1221.4, "ωB97M-V": 1224.0, "Hartree–Fock": 1229.2, "MP2": 1219.8, "CCSD(T)": 1223.4, "ZBL": 1441.8, "Kr–C": 1173.9, "Molière": 1612.3}, {"distance_Å": 0.8, "r²SCAN": 718.6, "LDA": 713.3, "PBE0": 719.1, "ωB97M-V": 721.2, "Hartree–Fock": 726.7, "MP2": 716.2, "CCSD(T)": 720.3, "ZBL": 866.6, "Kr–C": 687.2, "Molière": 945.0}, {"distance_Å": 0.9, "r²SCAN": 441.2, "LDA": 436.8, "PBE0": 441.9, "ωB97M-V": 443.5, "Hartree–Fock": 448.9, "MP2": 438.7, "CCSD(T)": 442.6, "ZBL": 537.6, "Kr–C": 413.3, "Molière": 562.8}, {"distance_Å": 1.0, "r²SCAN": 282.4, "LDA": 278.6, "PBE0": 283.1, "ωB97M-V": 284.4, "Hartree–Fock": 289.1, "MP2": 280.3, "CCSD(T)": 283.7, "ZBL": 342.5, "Kr–C": 253.5, "Molière": 339.4}, {"distance_Å": 1.1, "r²SCAN": 184.9, "LDA": 181.5, "PBE0": 185.5, "ωB97M-V": 186.9, "Hartree–Fock": 191.1, "MP2": 183.4, "CCSD(T)": 186.2, "ZBL": 223.4, "Kr–C": 157.8, "Molière": 206.7}, {"distance_Å": 1.2, "r²SCAN": 122.4, "LDA": 119.5, "PBE0": 123.0, "ωB97M-V": 124.2, "Hartree–Fock": 128.1, "MP2": 121.2, "CCSD(T)": 123.6, "ZBL": 148.8, "Kr–C": 99.34, "Molière": 127.0}, {"distance_Å": 1.3, "r²SCAN": 81.63, "LDA": 78.89, "PBE0": 82.2, "ωB97M-V": 82.94, "Hartree–Fock": 86.81, "MP2": 80.5, "CCSD(T)": 82.51, "ZBL": 101.1, "Kr–C": 63.08, "Molière": 78.53}, {"distance_Å": 1.4, "r²SCAN": 54.47, "LDA": 52.07, "PBE0": 54.97, "ωB97M-V": 55.6, "Hartree–Fock": 59.48, "MP2": 53.49, "CCSD(T)": 55.23, "ZBL": 69.82, "Kr–C": 40.34, "Molière": 48.86}, {"distance_Å": 1.5, "r²SCAN": 36.51, "LDA": 34.45, "PBE0": 37.01, "ωB97M-V": 37.58, "Hartree–Fock": 41.1, "MP2": 35.72, "CCSD(T)": 37.26, "ZBL": 49.0, "Kr–C": 25.95, "Molière": 30.56}, {"distance_Å": 1.6, "r²SCAN": 24.39, "LDA": 22.26, "PBE0": 24.65, "ωB97M-V": 25.11, "Hartree–Fock": 28.55, "MP2": 23.35, "CCSD(T)": 24.82, "ZBL": 34.87, "Kr–C": 16.78, "Molière": 19.19}, {"distance_Å": 1.8, "r²SCAN": 9.166, "LDA": 7.498, "PBE0": 9.383, "ωB97M-V": 9.82, "Hartree–Fock": 12.66, "MP2": 8.387, "CCSD(T)": 9.584, "ZBL": 18.31, "Kr–C": 7.094, "Molière": 7.66}, {"distance_Å": 2.0, "r²SCAN": 1.514, "LDA": 0.19, "PBE0": 1.676, "ωB97M-V": 2.102, "Hartree–Fock": 4.295, "MP2": 1.04, "CCSD(T)": 1.878, "ZBL": 9.988, "Kr–C": 3.039, "Molière": 3.095}, {"distance_Å": 2.2, "r²SCAN": -2.176, "LDA": -3.252, "PBE0": -2.058, "ωB97M-V": -1.659, "Hartree–Fock": 0.008, "MP2": -2.384, "CCSD(T)": -1.87, "ZBL": 5.608, "Kr–C": 1.315, "Molière": 1.263}, {"distance_Å": 2.4, "r²SCAN": -3.711, "LDA": -4.622, "PBE0": -3.62, "ωB97M-V": -3.246, "Hartree–Fock": -1.931, "MP2": -3.731, "CCSD(T)": -3.451, "ZBL": 3.217, "Kr–C": 0.574, "Molière": 0.52}], "closest_approach": {"about": "The turning point of a head-on collision with that energy in the centre-of-mass frame, by interpolating each method's energies.", "values": [{"energy_eV": 1, "distance_Å": {"r²SCAN": 2.021, "LDA": 1.968, "PBE0": 2.027, "ωB97M-V": 2.045, "Hartree–Fock": 2.138, "MP2": 2.002, "CCSD(T)": 2.035, "ZBL": 2.838, "Kr–C": 2.266, "Molière": 2.252}, "formulas'_errors_in_%_of_r²SCAN's_distance": {"ZBL": 40.5, "Kr–C": 12.1, "Molière": 11.5}, "of_the_methods_but_Hartree–Fock": {"spread_in_%_of_r²SCAN's_distance": 3.8, "against_ZBL": "all stop the atoms closer together"}}, {"energy_eV": 3, "distance_Å": {"r²SCAN": 1.948, "LDA": 1.905, "PBE0": 1.953, "ωB97M-V": 1.968, "Hartree–Fock": 2.047, "MP2": 1.93, "CCSD(T)": 1.96, "ZBL": 2.426, "Kr–C": 2.003, "Molière": 2.007}, "formulas'_errors_in_%_of_r²SCAN's_distance": {"ZBL": 24.5, "Kr–C": 2.8, "Molière": 3.0}, "of_the_methods_but_Hartree–Fock": {"spread_in_%_of_r²SCAN's_distance": 3.2, "against_ZBL": "all stop the atoms closer together"}}, {"energy_eV": 10, "distance_Å": {"r²SCAN": 1.785, "LDA": 1.754, "PBE0": 1.789, "ωB97M-V": 1.797, "Hartree–Fock": 1.851, "MP2": 1.77, "CCSD(T)": 1.792, "ZBL": 2.0, "Kr–C": 1.72, "Molière": 1.742}, "formulas'_errors_in_%_of_r²SCAN's_distance": {"ZBL": 12.1, "Kr–C": -3.6, "Molière": -2.4}, "of_the_methods_but_Hartree–Fock": {"spread_in_%_of_r²SCAN's_distance": 2.4, "against_ZBL": "all stop the atoms closer together"}}, {"energy_eV": 30, "distance_Å": {"r²SCAN": 1.549, "LDA": 1.533, "PBE0": 1.552, "ωB97M-V": 1.557, "Hartree–Fock": 1.587, "MP2": 1.542, "CCSD(T)": 1.554, "ZBL": 1.646, "Kr–C": 1.467, "Molière": 1.504}, "formulas'_errors_in_%_of_r²SCAN's_distance": {"ZBL": 6.2, "Kr–C": -5.3, "Molière": -2.9}, "of_the_methods_but_Hartree–Fock": {"spread_in_%_of_r²SCAN's_distance": 1.6, "against_ZBL": "all stop the atoms closer together"}}, {"energy_eV": 100, "distance_Å": {"r²SCAN": 1.25, "LDA": 1.243, "PBE0": 1.251, "ωB97M-V": 1.253, "Hartree–Fock": 1.263, "MP2": 1.247, "CCSD(T)": 1.252, "ZBL": 1.303, "Kr–C": 1.199, "Molière": 1.25}, "formulas'_errors_in_%_of_r²SCAN's_distance": {"ZBL": 4.2, "Kr–C": -4.1, "Molière": 0.0}, "of_the_methods_but_Hartree–Fock": {"spread_in_%_of_r²SCAN's_distance": 0.9, "against_ZBL": "all stop the atoms closer together"}}, {"energy_eV": 300, "distance_Å": {"r²SCAN": 0.986, "LDA": 0.983, "PBE0": 0.987, "ωB97M-V": 0.988, "Hartree–Fock": 0.991, "MP2": 0.984, "CCSD(T)": 0.987, "ZBL": 1.03, "Kr–C": 0.965, "Molière": 1.025}, "formulas'_errors_in_%_of_r²SCAN's_distance": {"ZBL": 4.5, "Kr–C": -2.1, "Molière": 3.9}, "of_the_methods_but_Hartree–Fock": {"spread_in_%_of_r²SCAN's_distance": 0.5, "against_ZBL": "all stop the atoms closer together"}}, {"energy_eV": 1000, "distance_Å": {"r²SCAN": 0.737, "LDA": 0.736, "PBE0": 0.737, "ωB97M-V": 0.737, "Hartree–Fock": 0.738, "MP2": 0.737, "CCSD(T)": 0.737, "ZBL": 0.771, "Kr–C": 0.729, "Molière": 0.789}, "formulas'_errors_in_%_of_r²SCAN's_distance": {"ZBL": 4.6, "Kr–C": -1.0, "Molière": 7.1}, "of_the_methods_but_Hartree–Fock": {"spread_in_%_of_r²SCAN's_distance": 0.2, "against_ZBL": "all stop the atoms closer together"}}, {"energy_eV": 3000, "distance_Å": {"r²SCAN": 0.543, "LDA": 0.543, "PBE0": 0.543, "ωB97M-V": 0.543, "Hartree–Fock": 0.544, "ZBL": 0.568, "Kr–C": 0.54, "Molière": 0.588}, "formulas'_errors_in_%_of_r²SCAN's_distance": {"ZBL": 4.6, "Kr–C": -0.5, "Molière": 8.3}, "of_the_methods_but_Hartree–Fock": {"spread_in_%_of_r²SCAN's_distance": 0.1, "against_ZBL": "all stop the atoms closer together"}}]}, "momentum_transfer_cross_section": {"about": "The classical scattering integral of 1 − cos θ over the impact area, at that energy in the centre-of-mass frame, by our own quadrature. A calculated curve counts only where it's positive, so the pair's attraction is left out. The nuclear stopping is the energy that the moving atom loses to one at rest, integrated over the impact area, and so is that area times half its loss in a head-on collision. It's for the elements' mean masses, and leaves out electronic stopping.", "values": [{"energy_eV": 100, "area_Å²": {"r²SCAN": 5.67, "LDA": 5.6, "PBE0": 5.69, "ωB97M-V": 5.71, "Hartree–Fock": 5.83, "MP2": 5.64, "CCSD(T)": 5.7, "ZBL": 6.12, "Kr–C": 5.09, "Molière": 5.47}, "formulas'_errors_in_%_of_r²SCAN's_area": {"ZBL": 7.8, "Kr–C": -10.3, "Molière": -3.7}, "nuclear_stopping": {"Te on Lu": {"energy_in_the_laboratory_eV": 173, "eV_Å²": {"r²SCAN": 478.0, "ZBL": 516.0}}, "Lu on Te": {"energy_in_the_laboratory_eV": 237, "eV_Å²": {"r²SCAN": 656.0, "ZBL": 707.0}}}}, {"energy_eV": 300, "area_Å²": {"r²SCAN": 3.61, "LDA": 3.59, "PBE0": 3.62, "ωB97M-V": 3.63, "Hartree–Fock": 3.66, "MP2": 3.6, "CCSD(T)": 3.62, "ZBL": 3.89, "Kr–C": 3.38, "Molière": 3.76}, "formulas'_errors_in_%_of_r²SCAN's_area": {"ZBL": 7.7, "Kr–C": -6.4, "Molière": 4.0}, "nuclear_stopping": {"Te on Lu": {"energy_in_the_laboratory_eV": 519, "eV_Å²": {"r²SCAN": 915.0, "ZBL": 985.0}}, "Lu on Te": {"energy_in_the_laboratory_eV": 711, "eV_Å²": {"r²SCAN": 1250.0, "ZBL": 1350.0}}}}, {"energy_eV": 1000, "area_Å²": {"r²SCAN": 2.05, "LDA": 2.04, "PBE0": 2.05, "ωB97M-V": 2.05, "Hartree–Fock": 2.06, "MP2": 2.04, "CCSD(T)": 2.05, "ZBL": 2.24, "Kr–C": 2.0, "Molière": 2.31}, "formulas'_errors_in_%_of_r²SCAN's_area": {"ZBL": 9.4, "Kr–C": -2.4, "Molière": 12.8}, "nuclear_stopping": {"Te on Lu": {"energy_in_the_laboratory_eV": 1729, "eV_Å²": {"r²SCAN": 1730.0, "ZBL": 1890.0}}, "Lu on Te": {"energy_in_the_laboratory_eV": 2371, "eV_Å²": {"r²SCAN": 2370.0, "ZBL": 2590.0}}}}, {"energy_eV": 3000, "area_Å²": {"r²SCAN": 1.15, "LDA": 1.15, "PBE0": 1.15, "ωB97M-V": 1.15, "Hartree–Fock": 1.16, "ZBL": 1.26, "Kr–C": 1.14, "Molière": 1.35}, "formulas'_errors_in_%_of_r²SCAN's_area": {"ZBL": 9.3, "Kr–C": -1.5, "Molière": 16.8}, "nuclear_stopping": {"Te on Lu": {"energy_in_the_laboratory_eV": 5188, "eV_Å²": {"r²SCAN": 2920.0, "ZBL": 3190.0}}, "Lu on Te": {"energy_in_the_laboratory_eV": 7114, "eV_Å²": {"r²SCAN": 4000.0, "ZBL": 4370.0}}}}]}, "electronic_states": {"about": "In r²SCAN. The screening is the energy as a share of the bare nuclei's repulsion. The spin is the excess of electrons with one spin over those with the other, or 2S. Where S² is well over S(S + 1), the determinant mixes several spin states, and its spin needn't be the true ground state's. Other methods' spins are given where their lowest configuration's differs. A dipole is positive if the second atom's end is. The next configuration's energy is over the lowest's, and is given only where one that was run lies within 1 eV. It has to differ in its numbers of σ, π, δ or φ electrons, or of doubly filled orbitals.", "values": [{"distance_Å": 0.4, "screening": 0.0611, "electrons": "42 σ, 52 π, 24 δ, 5 φ", "spin": 1, "S²": 0.75, "highest_filled_level_eV": -3.57, "dipole_D": 2.84, "next_configuration_eV": 0.56, "starts_tried": 14}, {"distance_Å": 0.45, "screening": 0.0472, "electrons": "43 σ, 52 π, 24 δ, 4 φ", "spin": 1, "S²": 0.75, "highest_filled_level_eV": -4.66, "dipole_D": 2.57, "starts_tried": 14}, {"distance_Å": 0.5, "screening": 0.0372, "electrons": "43 σ, 52 π, 24 δ, 4 φ", "spin": 1, "S²": 0.76, "highest_filled_level_eV": -4.76, "dipole_D": 4.91, "starts_tried": 15}, {"distance_Å": 0.6, "screening": 0.0241, "electrons": "44 σ, 51 π, 24 δ, 4 φ", "spin": 1, "S²": 0.76, "highest_filled_level_eV": -4.77, "dipole_D": 5.47, "next_configuration_eV": 0.61, "starts_tried": 14}, {"distance_Å": 0.7, "screening": 0.0161, "electrons": "44 σ, 51 π, 24 δ, 4 φ", "spin": 1, "S²": 0.76, "highest_filled_level_eV": -4.85, "dipole_D": 4.3, "next_configuration_eV": 0.28, "starts_tried": 18}, {"distance_Å": 0.8, "screening": 0.0108, "electrons": "44 σ, 52 π, 23 δ, 4 φ", "spin": 1, "S²": 0.75, "highest_filled_level_eV": -5.19, "dipole_D": 5.02, "next_configuration_eV": 0.91, "starts_tried": 15}, {"distance_Å": 0.9, "screening": 0.00747, "electrons": "44 σ, 52 π, 23 δ, 4 φ", "spin": 1, "S²": 0.75, "highest_filled_level_eV": -4.21, "dipole_D": 4.54, "starts_tried": 14}, {"distance_Å": 1.0, "screening": 0.00531, "electrons": "45 σ, 52 π, 22 δ, 4 φ", "spin": 3, "S²": 3.76, "highest_filled_level_eV": -4.35, "dipole_D": 0.84, "spin_in_other_methods": {"LDA": 1, "PBE0": 1, "ωB97M-V": 1, "MP2": 1, "CCSD(T)": 1}, "next_configuration_eV": 0.03, "starts_tried": 19}, {"distance_Å": 1.1, "screening": 0.00382, "electrons": "45 σ, 52 π, 22 δ, 4 φ", "spin": 3, "S²": 3.76, "highest_filled_level_eV": -4.48, "dipole_D": 1.15, "starts_tried": 16}, {"distance_Å": 1.2, "screening": 0.00276, "electrons": "45 σ, 52 π, 22 δ, 4 φ", "spin": 3, "S²": 3.76, "highest_filled_level_eV": -4.11, "dipole_D": 1.38, "next_configuration_eV": 0.88, "starts_tried": 17}, {"distance_Å": 1.3, "screening": 0.002, "electrons": "45 σ, 52 π, 22 δ, 4 φ", "spin": 3, "S²": 3.76, "highest_filled_level_eV": -3.44, "dipole_D": 1.4, "spin_in_other_methods": {"LDA": 1, "ωB97M-V": 1, "MP2": 1, "CCSD(T)": 1}, "next_configuration_eV": 0.07, "starts_tried": 19}, {"distance_Å": 1.4, "screening": 0.00143, "electrons": "46 σ, 52 π, 21 δ, 4 φ", "spin": 1, "S²": 0.83, "highest_filled_level_eV": -4.03, "dipole_D": -0.13, "next_configuration_eV": 0.58, "starts_tried": 14}, {"distance_Å": 1.5, "screening": 0.00103, "electrons": "46 σ, 52 π, 21 δ, 4 φ", "spin": 1, "S²": 0.91, "highest_filled_level_eV": -3.62, "dipole_D": 0.11, "next_configuration_eV": 0.73, "starts_tried": 14}, {"distance_Å": 1.6, "screening": 0.000734, "electrons": "47 σ, 52 π, 20 δ, 4 φ", "spin": 1, "S²": 0.75, "highest_filled_level_eV": -3.43, "dipole_D": 1.08, "next_configuration_eV": 0.04, "starts_tried": 18}, {"distance_Å": 1.8, "screening": 0.00031, "electrons": "47 σ, 52 π, 20 δ, 4 φ", "spin": 1, "S²": 0.76, "highest_filled_level_eV": -3.8, "dipole_D": 2.94, "next_configuration_eV": 0.96, "starts_tried": 14}, {"distance_Å": 2.0, "screening": 5.7e-05, "electrons": "47 σ, 52 π, 20 δ, 4 φ", "spin": 1, "S²": 0.75, "highest_filled_level_eV": -4.0, "dipole_D": 4.23, "starts_tried": 13}, {"distance_Å": 2.2, "screening": -9e-05, "electrons": "47 σ, 52 π, 20 δ, 4 φ", "spin": 1, "S²": 0.75, "highest_filled_level_eV": -4.22, "dipole_D": 5.04, "starts_tried": 13}, {"distance_Å": 2.4, "screening": -0.000168, "electrons": "47 σ, 52 π, 20 δ, 4 φ", "spin": 1, "S²": 0.75, "highest_filled_level_eV": -4.45, "dipole_D": 5.75, "starts_tried": 14}]}, "convergence_with_the_basis": [{"distance_Å": 0.5, "r²SCAN_eV": {"double_zeta": 3992.7, "triple_zeta": 3951.4, "quadruple_zeta": 3936.6}, "triple_over_quadruple_in_%": 0.4}, {"distance_Å": 1.0, "r²SCAN_eV": {"double_zeta": 288.2, "triple_zeta": 282.4, "quadruple_zeta": 280.8}, "triple_over_quadruple_in_%": 0.6}, {"distance_Å": 1.5, "r²SCAN_eV": {"double_zeta": 36.7, "triple_zeta": 36.51, "quadruple_zeta": 36.3}, "triple_over_quadruple_in_%": 0.6}, {"distance_Å": 2.0, "r²SCAN_eV": {"double_zeta": 1.508, "triple_zeta": 1.514, "quadruple_zeta": 1.504}, "triple_over_quadruple_in_%": 0.7}], "against_VASP": {"about": "How close VASP's PAW files can come. These are other runs than those above: r²SCAN without spin and with Fermi smearing of 0.3 eV, for the pair and its atoms, so that both codes treat spin and occupations alike. The values are free energies. VASP had its PBE-made files, a cubic box of 11 Å and the stated cutoff. Its error is against PySCF with all electrons, and includes those of its frozen cores, its overlapping spheres, its cutoff and its box, and that of PySCF's basis. The box's reached 3.5% in tests with Cs, at 3 eV. VASP's error is given as a percentage only where the all-electron repulsion is over 3 eV. A null is a run that didn't converge or finish, as VASP's may not where its spheres overlap far.", "values": [{"distance_Å": 1.1, "all_electrons_eV": 185.6, "VASP_eV": {"Te and Lu_3 at 400 eV": 40.93, "Te and Lu at 400 eV": 44.62, "Te_sv_GW and Lu at 900 eV": 278.5}, "error_in_%": {"Te and Lu_3 at 400 eV": -77.9, "Te and Lu at 400 eV": -76.0, "Te_sv_GW and Lu at 900 eV": 50.1}}, {"distance_Å": 1.2, "all_electrons_eV": 123.1, "VASP_eV": {"Te and Lu_3 at 400 eV": 33.59, "Te and Lu at 400 eV": 36.17, "Te_sv_GW and Lu at 900 eV": 173.4}, "error_in_%": {"Te and Lu_3 at 400 eV": -72.7, "Te and Lu at 400 eV": -70.6, "Te_sv_GW and Lu at 900 eV": 40.9}}, {"distance_Å": 1.3, "all_electrons_eV": 81.86, "VASP_eV": {"Te and Lu_3 at 400 eV": 29.07, "Te and Lu at 400 eV": 33.21, "Te_sv_GW and Lu at 900 eV": 108.7}, "error_in_%": {"Te and Lu_3 at 400 eV": -64.5, "Te and Lu at 400 eV": -59.4, "Te_sv_GW and Lu at 900 eV": 32.8}}, {"distance_Å": 1.4, "all_electrons_eV": 54.69, "VASP_eV": {"Te and Lu_3 at 400 eV": 25.42, "Te and Lu at 400 eV": 29.82, "Te_sv_GW and Lu at 900 eV": 68.34}, "error_in_%": {"Te and Lu_3 at 400 eV": -53.5, "Te and Lu at 400 eV": -45.5, "Te_sv_GW and Lu at 900 eV": 25.0}}, {"distance_Å": 1.5, "all_electrons_eV": 36.72, "VASP_eV": {"Te and Lu_3 at 400 eV": 21.52, "Te and Lu at 400 eV": 24.96, "Te_sv_GW and Lu at 900 eV": 43.27}, "error_in_%": {"Te and Lu_3 at 400 eV": -41.4, "Te and Lu at 400 eV": -32.0, "Te_sv_GW and Lu at 900 eV": 17.9}}, {"distance_Å": 1.6, "all_electrons_eV": 24.4, "VASP_eV": {"Te and Lu_3 at 400 eV": 17.12, "Te and Lu at 400 eV": 19.45, "Te_sv_GW and Lu at 900 eV": 27.44}, "error_in_%": {"Te and Lu_3 at 400 eV": -29.8, "Te and Lu at 400 eV": -20.3, "Te_sv_GW and Lu at 900 eV": 12.5}}, {"distance_Å": 1.8, "all_electrons_eV": 9.337, "VASP_eV": {"Te and Lu_3 at 400 eV": 8.03, "Te and Lu at 400 eV": 8.921, "Te_sv_GW and Lu at 900 eV": 10.03}, "error_in_%": {"Te and Lu_3 at 400 eV": -14.0, "Te and Lu at 400 eV": -4.4, "Te_sv_GW and Lu at 900 eV": 7.5}}, {"distance_Å": 2.0, "all_electrons_eV": 1.692, "VASP_eV": {"Te and Lu_3 at 400 eV": 1.462, "Te and Lu at 400 eV": 1.725, "Te_sv_GW and Lu at 900 eV": 1.867}}, {"distance_Å": 2.2, "all_electrons_eV": -2.005, "VASP_eV": {"Te and Lu_3 at 400 eV": -2.109, "Te and Lu at 400 eV": -1.978, "Te_sv_GW and Lu at 900 eV": -1.934}}, {"distance_Å": 2.4, "all_electrons_eV": -3.555, "VASP_eV": {"Te and Lu_3 at 400 eV": -3.617, "Te and Lu at 400 eV": -3.525, "Te_sv_GW and Lu at 900 eV": -3.509}}]}, "run_times": ["a free atom's levels in PySCF, in r²SCAN and then Hartree–Fock, to choose its frozen core, 2 runs (1 atoms): 5 to 18 s each on 16 vCPUs (AMD EPYC).", "all-electron runs of a free atom in PySCF: a search of its configurations in r²SCAN, and then LDA, PBE0, ωB97M-V, Hartree–Fock, MP2 and CCSD(T), 2 runs (1 atoms): 67 to 193 s each on 16 vCPUs (AMD EPYC).", "all-electron runs of the pair at each distance in PySCF: a search of its configurations in r²SCAN, and then LDA, PBE0, ωB97M-V, Hartree–Fock, MP2 and CCSD(T) (2 atoms): 12,826 s on 32 vCPUs (Intel Xeon).", "a search of the pair's configurations, in all-electron Hartree–Fock in PySCF (2 atoms): 7,206 s on 32 vCPUs (AMD EPYC).", "all-electron runs of a free atom in PySCF, from each high-spin filling of its s and d orbitals: r²SCAN, LDA, PBE0, ωB97M-V, Hartree–Fock, MP2 and CCSD(T) (1 atoms): 280 s on 16 vCPUs (AMD EPYC).", "all-electron r²SCAN single points without spin in PySCF, of the pair and its atoms (2 atoms): 560 s on 16 vCPUs (Intel Xeon)."]}